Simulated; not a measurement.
{"series": "A metal's adatom takes a ligand from the terrace and desorbs (the metal and its face: Pt on Pt(111); the element that it takes: Cl; its other ligands, which are O atoms: 0; the atoms of that element on the cell's terrace: 6)", "what_changes": "the atoms of that element that it already has", "about": "These values are gathered from the members' own records, and the series may have further members that aren't given here. A pair of members is compared in the methods that have both. The methods disagree on it if two put it in opposite orders, each by more than any stated margin, and it's otherwise too close to tell if one is within that margin. Signs are counted likewise. A percentage is null where the mean size is within the margin. Agreement between methods doesn't show that they're right.", "quantities": [{"quantity": "the barrier to the ligand's uptake, from the lowest earlier minimum, in eV", "methods_and_checks": ["Plane-wave PAW DFT on slabs in the DFT code, with no zero-point terms. A learned potential proposed the structures, r²SCAN+rVV10 converged them, and any other method is a single point on those. This sort of step hasn't been checked against measurements. In a related check of 14 measured bonds of H, O, Cl and I atoms to metals, r²SCAN+rVV10 overbound by a mean 12% (28% in the four with a halogen), where RPBE erred by 5%. RPBE has no dispersion term, so can put a state that dispersion binds, as it does a large adsorbed molecule, far too high. The methods' agreement is therefore also counted without it. Each member's path starts from just one arrangement. So a difference of several tenths of an eV, or as much as a barrier itself, may only reflect the side from which the ligand comes, or a missed path."], "members": [{"member": "1", "note": "Its own record lists a doubt. The barrier's saddle is that of the approach across the terrace, with the new bond's atoms still 3.4 Å apart. Its path ends 0.35 eV above the lowest adsorbed product found.", "r²SCAN+rVV10": 0.08, "rev-vdW-DF2": 0.09, "RPBE": 0.1}, {"member": "2", "note": "Its own record lists a doubt. Its path ends 0.21 eV above the lowest adsorbed product found.", "r²SCAN+rVV10": 0.49, "rev-vdW-DF2": 0.42, "RPBE": 0.43}, {"member": "3", "note": "Its own record lists a doubt. The barrier counts from before a move of 1.6 Å to the path's start, whose own saddle wasn't located. Its path ends 0.17 eV above the lowest adsorbed product found. ", "r²SCAN+rVV10": 0.56, "rev-vdW-DF2": 0.51, "RPBE": 0.66}], "agreement": {"margin": 0.03, "all methods but RPBE": {"on_each_member's_sign": {"agree": 3, "disagree": 0}, "on_each_pair's_order": {"agree": 3, "disagree": 0}}, "all methods": {"on_each_member's_sign": {"agree": 3, "disagree": 0}, "on_each_pair's_order": {"agree": 3, "disagree": 0}}, "rev-vdW-DF2 against r²SCAN+rVV10": {"on_each_member's_sign": {"agree": 3, "disagree": 0}, "on_each_pair's_order": {"agree": 3, "disagree": 0}, "mean_difference": -0.0367, "mean_absolute_difference_as_percent_of_the_mean_size": 11.5, "mean_absolute_difference_in_changes_between_members_as_percent_of_their_mean_size": 16.7}, "RPBE against r²SCAN+rVV10": {"on_each_member's_sign": {"agree": 3, "disagree": 0}, "on_each_pair's_order": {"agree": 3, "disagree": 0}, "mean_difference": 0.02, "mean_absolute_difference_as_percent_of_the_mean_size": 15.9, "mean_absolute_difference_in_changes_between_members_as_percent_of_their_mean_size": 33.3}}}, {"quantity": "the reaction energy of the ligand's uptake, to the lowest adsorbed product found, in eV", "methods_and_checks": ["Plane-wave PAW DFT on slabs in the DFT code, with no zero-point terms. A learned potential proposed the structures, r²SCAN+rVV10 converged them, and any other method is a single point on those. This sort of step hasn't been checked against measurements. In a related check of 14 measured bonds of H, O, Cl and I atoms to metals, r²SCAN+rVV10 overbound by a mean 12% (28% in the four with a halogen), where RPBE erred by 5%. RPBE has no dispersion term, so can put a state that dispersion binds, as it does a large adsorbed molecule, far too high. The methods' agreement is therefore also counted without it."], "members": [{"member": "1", "note": "Its own record lists a doubt.", "r²SCAN+rVV10": -0.48, "rev-vdW-DF2": -0.39, "RPBE": -0.09}, {"member": "2", "note": "Its own record lists a doubt.", "r²SCAN+rVV10": -0.23, "rev-vdW-DF2": -0.26, "RPBE": -0.54}, {"member": "3", "note": "Its own record lists a doubt.", "r²SCAN+rVV10": -0.05, "rev-vdW-DF2": -0.02, "RPBE": 0.38}], "agreement": {"margin": 0.03, "all methods but RPBE": {"on_each_member's_sign": {"agree": 2, "disagree": 0, "too_close_to_tell": 1}, "on_each_pair's_order": {"agree": 3, "disagree": 0}}, "all methods": {"on_each_member's_sign": {"agree": 2, "disagree": 1}, "on_each_pair's_order": {"agree": 2, "disagree": 1}}, "rev-vdW-DF2 against r²SCAN+rVV10": {"on_each_member's_sign": {"agree": 2, "disagree": 0, "too_close_to_tell": 1}, "on_each_pair's_order": {"agree": 3, "disagree": 0}, "mean_difference": 0.03, "mean_absolute_difference_as_percent_of_the_mean_size": 19.7, "mean_absolute_difference_in_changes_between_members_as_percent_of_their_mean_size": 27.9}, "RPBE against r²SCAN+rVV10": {"on_each_member's_sign": {"agree": 2, "disagree": 1}, "on_each_pair's_order": {"agree": 2, "disagree": 1}, "mean_difference": 0.17, "mean_absolute_difference_as_percent_of_the_mean_size": 148.7, "mean_absolute_difference_in_changes_between_members_as_percent_of_their_mean_size": 172.1}}}, {"quantity": "the desorption energy of the lowest adsorbed product found, in eV", "methods_and_checks": ["Plane-wave PAW DFT on slabs in the DFT code, with no zero-point terms. A learned potential proposed the structures, r²SCAN+rVV10 converged them, and any other method is a single point on those. This sort of step hasn't been checked against measurements. In a related check of 14 measured bonds of H, O, Cl and I atoms to metals, r²SCAN+rVV10 overbound by a mean 12% (28% in the four with a halogen), where RPBE erred by 5%. RPBE has no dispersion term, so can put a state that dispersion binds, as it does a large adsorbed molecule, far too high. The methods' agreement is therefore also counted without it."], "members": [{"member": "1", "note": "Its own record lists a doubt.", "r²SCAN+rVV10": 3.61, "rev-vdW-DF2": 3.29, "RPBE": 1.6}, {"member": "2", "note": "Its own record lists a doubt.", "r²SCAN+rVV10": 4.23, "rev-vdW-DF2": 3.74, "RPBE": 1.99}, {"member": "3", "note": "Its own record lists a doubt.", "r²SCAN+rVV10": 4.5, "rev-vdW-DF2": 3.91, "RPBE": 1.36}], "agreement": {"margin": 0.03, "all methods but RPBE": {"on_each_member's_sign": {"agree": 3, "disagree": 0}, "on_each_pair's_order": {"agree": 3, "disagree": 0}}, "all methods": {"on_each_member's_sign": {"agree": 3, "disagree": 0}, "on_each_pair's_order": {"agree": 1, "disagree": 2}}, "rev-vdW-DF2 against r²SCAN+rVV10": {"on_each_member's_sign": {"agree": 3, "disagree": 0}, "on_each_pair's_order": {"agree": 3, "disagree": 0}, "mean_difference": -0.467, "mean_absolute_difference_as_percent_of_the_mean_size": 11.3, "mean_absolute_difference_in_changes_between_members_as_percent_of_their_mean_size": 30.3}, "RPBE against r²SCAN+rVV10": {"on_each_member's_sign": {"agree": 3, "disagree": 0}, "on_each_pair's_order": {"agree": 1, "disagree": 2}, "mean_difference": -2.46, "mean_absolute_difference_as_percent_of_the_mean_size": 59.9, "mean_absolute_difference_in_changes_between_members_as_percent_of_their_mean_size": 127.0}}}, {"quantity": "the reaction energy, to the product in the gas, in eV", "methods_and_checks": ["Plane-wave PAW DFT on slabs in the DFT code, with no zero-point terms. A learned potential proposed the structures, r²SCAN+rVV10 converged them, and any other method is a single point on those. This sort of step hasn't been checked against measurements. In a related check of 14 measured bonds of H, O, Cl and I atoms to metals, r²SCAN+rVV10 overbound by a mean 12% (28% in the four with a halogen), where RPBE erred by 5%. RPBE has no dispersion term, so can put a state that dispersion binds, as it does a large adsorbed molecule, far too high. The methods' agreement is therefore also counted without it."], "members": [{"member": "1", "note": "Its own record lists a doubt.", "r²SCAN+rVV10": 3.13, "rev-vdW-DF2": 2.9, "RPBE": 1.52}, {"member": "2", "note": "Its own record lists a doubt.", "r²SCAN+rVV10": 4.0, "rev-vdW-DF2": 3.48, "RPBE": 1.45}, {"member": "3", "note": "Its own record lists a doubt.", "r²SCAN+rVV10": 4.45, "rev-vdW-DF2": 3.88, "RPBE": 1.73}], "agreement": {"margin": 0.03, "all methods but RPBE": {"on_each_member's_sign": {"agree": 3, "disagree": 0}, "on_each_pair's_order": {"agree": 3, "disagree": 0}}, "all methods": {"on_each_member's_sign": {"agree": 3, "disagree": 0}, "on_each_pair's_order": {"agree": 2, "disagree": 1}}, "rev-vdW-DF2 against r²SCAN+rVV10": {"on_each_member's_sign": {"agree": 3, "disagree": 0}, "on_each_pair's_order": {"agree": 3, "disagree": 0}, "mean_difference": -0.44, "mean_absolute_difference_as_percent_of_the_mean_size": 11.4, "mean_absolute_difference_in_changes_between_members_as_percent_of_their_mean_size": 25.8}, "RPBE against r²SCAN+rVV10": {"on_each_member's_sign": {"agree": 3, "disagree": 0}, "on_each_pair's_order": {"agree": 2, "disagree": 1}, "mean_difference": -2.29, "mean_absolute_difference_as_percent_of_the_mean_size": 59.4, "mean_absolute_difference_in_changes_between_members_as_percent_of_their_mean_size": 84.1}}}]}